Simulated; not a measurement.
{"formula": "TiRhAs", "space_group": "Pnma", "property": "Raman spectrum", "method": {"name": "harmonic modes at Γ, from force constants by perturbation theory in r²SCAN", "program": "The DFT code, with our own scripts for the modes and their symmetries", "known_error": "In our tests on 8 metals, half of 23 measured Raman lines were met within 2.1%, but three were 13 to 15% off."}, "notes": ["Only a few kinds of bond are examined in naming a mode's motion, so it may also stretch others.", "The lines' areas aren't calculated.", "The k-points can move a metal's low modes far: in our tests a denser mesh raised one by half in one metal, and made a large imaginary one real in another.", "The remaining notes are on the crystal's structure and ground state.", "A real form can lie above another if it is made at high pressure or temperature. DFT can also misrank two forms, as r²SCAN puts rutile above anatase, and hcp Co above bcc."], "caution": "Some of these results are doubtful; see the notes after them.", "structure": {"cell": {"a": 6.363, "b": 3.811, "c": 7.392}, "sites": [["Ti", "4c", 0.0318, 0.25, 0.1821], ["Rh", "4c", 0.1427, 0.25, 0.5643], ["As", "4c", 0.2485, 0.25, 0.8783]], "relaxed_in": "r²SCAN", "starting_structure": "a measured one from the Crystallography Open Database"}, "values": {"lines_allowed_by_symmetry": 18, "strongest_line_cm-1": null, "strongest_line_percent_of_area": null, "strongest_line_efficiency_1e-9_per_cm_per_sr": null, "total_efficiency_1e-9_per_cm_per_sr": null, "lines": [{"frequency_cm-1": 110, "symmetry": "Ag", "kinetic_energy_and_motion": "Rh 49%, As 41%"}, {"frequency_cm-1": 113, "symmetry": "B1g", "kinetic_energy_and_motion": "As 46%, Rh 35%, Ti 19%"}, {"frequency_cm-1": 135, "symmetry": "Ag", "kinetic_energy_and_motion": "As 46%, Rh 32%, Ti 22%"}, {"frequency_cm-1": 142, "symmetry": "B3g", "kinetic_energy_and_motion": "Rh 62%, As 38%"}, {"frequency_cm-1": 147, "symmetry": "B2g", "kinetic_energy_and_motion": "Rh 85%"}, {"frequency_cm-1": 158, "symmetry": "B2g", "kinetic_energy_and_motion": "Rh 53%, As 42%"}, {"frequency_cm-1": 174, "symmetry": "B1g", "kinetic_energy_and_motion": "Ti 57%, Rh 43%"}, {"frequency_cm-1": 177, "symmetry": "Ag", "kinetic_energy_and_motion": "Rh 74%"}, {"frequency_cm-1": 189, "symmetry": "B3g", "kinetic_energy_and_motion": "Ti 92%"}, {"frequency_cm-1": 197, "symmetry": "B2g", "kinetic_energy_and_motion": "Ti 57%, Rh 25%, As 18%"}, {"frequency_cm-1": 215, "symmetry": "Ag", "kinetic_energy_and_motion": "Ti 78%, Rh 20%"}, {"frequency_cm-1": 220, "symmetry": "B2g", "kinetic_energy_and_motion": "As 52%, Ti 29%, Rh 19%; stretches Rh–As"}, {"frequency_cm-1": 230, "symmetry": "B2g", "kinetic_energy_and_motion": "Ti 71%, As 20%"}, {"frequency_cm-1": 258, "symmetry": "B3g", "kinetic_energy_and_motion": "As 57%, Rh 35%; stretches Rh–As"}, {"frequency_cm-1": 259, "symmetry": "Ag", "kinetic_energy_and_motion": "Ti 59%, As 39%"}, {"frequency_cm-1": 282, "symmetry": "B1g", "kinetic_energy_and_motion": "As 53%, Ti 25%, Rh 22%; stretches Rh–As"}, {"frequency_cm-1": 291, "symmetry": "Ag", "kinetic_energy_and_motion": "As 57%, Rh 23%, Ti 20%; stretches Rh–As"}, {"frequency_cm-1": 309, "symmetry": "B2g", "kinetic_energy_and_motion": "As 57%, Ti 34%; stretches Rh–As"}], "optical_modes_by_where_symmetry_allows_them": {"Raman": "6Ag + 3B1g + 6B2g + 3B3g", "infrared": "5B1u + 2B2u + 5B3u", "neither Raman nor infrared": "3Au"}}, "ground_state": {"method": "r²SCAN", "program": "dft", "energy_above_hull_meV_per_atom": 53, "magnetic_order": "none"}, "notes_on_the_results": {"notes": ["In r²SCAN the crystal has no gap, so any laser would be in resonance.", "A separate calculation of its harmonic spectrum, by frozen waves, found no imaginary mode at its own wavevectors.", "The remaining notes are on the crystal's structure and ground state.", "The crystal lies 53 meV per atom above another structure of this formula, one from OQMD in space group F-43m.", "The ground state's bands, in r²SCAN, touch or overlap only slightly, and that functional can close a real gap."]}, "run_times": {"this_property": ["r²SCAN DFPT Γ-point phonons with their ground state (12 atoms, 500 k-points): 58 min on 16 vCPUs (Intel Xeon)."]}}